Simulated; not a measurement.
{"what": "the In 3d XPS line, atom by atom", "series": ["the In 3d line in this stack, by the atom's bonds and depth, with typical atoms of the commonest and the most unlike bondings", "the In 3d line of a film, from that of the In₀.₅Ga₀.₅As beside it, by the film", "the In 3d line of In in each bonding at an interface, from that of the In₀.₅Ga₀.₅As there, by the stack"], "stack": "In₀.₅Ga₀.₅As on InP(001)", "model": "The clean cell has 192 atoms and is 11.8 × 11.8 Å in the plane. It repeats 19 Å of In₀.₅Ga₀.₅As and 16 Å of InP, with no vacuum. The cell is a coherent (001) superlattice of 19 Å of In₀.₅Ga₀.₅As and 16 Å of InP, with InP's r²SCAN lattice constant in the plane (a = 5.907 Å). The In₀.₅Ga₀.₅As is stretched by 0.3%. An alloy is ordered, so that each site's four neighbours have their sublattice's mean composition, and its band edges differ somewhat from a random one's. Both interfaces have In–As bonds. It was built from the ideal lattices, and r²SCAN relaxed its atoms and its period.", "method": "XPS binding energies by ΔSCF in VASP 6.6.1, with plane waves to 420 eV and PAW potentials, in the screened hybrid HSE06, the meta-GGA r²SCAN and the GGA PBEsol, each self-consistent. A binding energy is the total energy with one core electron taken from one atom, less the ground state's, with the atoms held. The valence electrons relax about the hole. The hole is spherical and has no spin, and the other core electrons are frozen, so there are no multiplets, spin–orbit splittings, satellites or widths. The structures were relaxed beforehand in our DFT code's HSE06. The runs have the one k-point (¼, ¼, ¼). The electron leaves the cell, and the hole's periodic images are removed by this study's own solution of Komsa and Pasquarello's model, with the layers' calculated optical permittivities. That leaves a lone hole at its nearest interface, with the thick layer on each side going on for ever, and with any layer of under 8.5 Å between them as it is. No layer has free carriers. The PAW files are As_GW, Ga_d, In_d and P_GW. VASP's warning from BRMIX comes once, as a charged cell's run starts from neutral atoms' densities, and is harmless there. Where mixing didn't settle, a run went on by direct minimisation, and any error from FEXCP is that first try's.", "known_errors": "Against measurements, this study's HSE06 values (r²SCAN's at metals) were off on average by 0.32 eV (28.4%) in 55 shifts of atoms at interfaces or defects (with the right sign in 50 of the 51 of 0.3 eV or more), 0.33 eV (12.1%) in 16 shifts between layers (with the right sign in 16 of the 16 of 0.3 eV or more) and 0.42 eV (42% of a typical shift of 1 eV) in 38 lines counted from another element's or from a metal's Fermi level. Our marks are 25% with nine right signs in ten for each of the first two groups, and 0.5 eV for the third. By those, the first misses. Without GeO₂'s values, whose miss led us to change Ge's PAW file, the first group was 0.29 eV (26.6%) off, and the first misses. 49 more measured values have no calculated one. A measured peak's assignment to a bonding is itself often inferred, and some were measured on another shell, as Ga's and Ge's 3d. Of the shifts in the first two groups, In's 2 were 0.20 eV (41%) off, too small. As a test of the frozen core, HSE06's shifts between gas molecules were set against all-electron ΔSCF in PySCF: In 3d was, in one shift, within 0.01 eV (1%). In r²SCAN, a cell of twice the area moved six shifts in three clean stacks by up to 0.04 eV (4% of a shift of 1 eV), and a 4 × 4 mesh of k-points by up to 0.01. A shift between two layers includes this model's interface dipole. Its error can only be judged from the band offsets, which have the functional's own error too. In our DFT code's HSE06 its barrier for holes from In₀.₅Ga₀.₅As into InP, as a mean over its interfaces, is 0.11 eV (33%) over the median of 3 laboratories' measurements.", "conventions": "A shift is positive where the binding energy is higher, and counts from a layer's mean line in the clean stack: In 3d from that of the In₀.₅Ga₀.₅As. A mean line is that of the layer's regular inner atoms, with their mean initial state and the mean screening of up to three of them. A shift's initial-state part is that of the core's Kohn–Sham level in the ground state, and its final-state part is the rest, which comes from how the hole is screened. Each binding energy is calculated as a difference from the same line in a gas. A shift uses no measured value. The valence edge of In₀.₅Ga₀.₅As is its bulk's, at the layer's middle in the clean stack, in each functional's own bands, and a crystal's includes spin–orbit coupling. Its distance from this cell's last filled level is our DFT code's, with r²SCAN's for PBEsol. A measurement from the Fermi level is higher by that level's height over the edge. An IAO charge is an atom's charge in our DFT code's intrinsic atomic orbitals, in HSE06, without the hole. Atoms keep their numbers in the clean stack. A depth counts from the plane that divides two layers, which an interface's own atoms can lie on either side of. Interface 1 is the (001) interface of In₀.₅Ga₀.₅As under InP. Interface 2 is the (001) interface of InP under In₀.₅Ga₀.₅As.", "mean_lines": [{"line": "In 3d", "layer": "In₀.₅Ga₀.₅As", "inner_atoms": 16, "of_which_a_hole_counts_in_the_mean": 1, "shift_eV": "the zero", "In 3d binding energy from the valence edge of In₀.₅Ga₀.₅As, less that of gaseous InCl₃ from the vacuum, eV": {"HSE06": -9.5, "r²SCAN": -9.27, "PBEsol": -9.02}, "standard_deviation_of_their_initial_state_shifts_in_PBEsol_eV": 0.01, "slope_of_the_layer's_initial_state_shifts_along_z_in_PBEsol_eV_per_nm": 0.0, "part of the line that is screening by the other layers, in the continuum model, eV": 0.0}, {"line": "In 3d", "layer": "InP", "inner_atoms": 32, "of_which_a_hole_counts_in_the_mean": 1, "shift_eV": {"HSE06": 0.15, "r²SCAN": 0.15, "PBEsol": 0.13}, "In 3d binding energy from the valence edge of In₀.₅Ga₀.₅As, less that of gaseous InCl₃ from the vacuum, eV": {"HSE06": -9.35, "r²SCAN": -9.12, "PBEsol": -8.89}, "standard_deviation_of_their_initial_state_shifts_in_PBEsol_eV": 0.01, "slope_of_the_layer's_initial_state_shifts_along_z_in_PBEsol_eV_per_nm": 0.0, "part of the line that is screening by the other layers, in the continuum model, eV": -0.01}], "atoms_with_a_hole": [{"atom": "In89", "place": "2.2 Å into the In₀.₅Ga₀.₅As from interface 1", "bonds_angstrom": {"As97": 2.621, "As103": 2.621, "As81": 2.627, "As87": 2.627}, "iao_charge": 0.25, "In 3d shift, eV": {"HSE06": 0.03, "r²SCAN": 0.03, "PBEsol": 0.02}, "parts_of_PBEsol's_shift_eV": {"initial_state": 0.01, "final_state": 0.01}}, {"atom": "In155", "place": "6.7 Å into the InP from interface 2", "bonds_angstrom": {"P163": 2.554, "P165": 2.554, "P149": 2.556, "P147": 2.556}, "iao_charge": 0.32, "In 3d shift, eV": {"HSE06": 0.15, "r²SCAN": 0.15, "PBEsol": 0.13}, "parts_of_PBEsol's_shift_eV": {"initial_state": 0.05, "final_state": 0.08}}, {"atom": "In186", "place": "0.8 Å into the InP from interface 2", "bonds_angstrom": {"P178": 2.553, "P184": 2.553, "As2": 2.616, "As8": 2.616}, "iao_charge": 0.28, "In 3d shift, eV": {"HSE06": 0.07, "r²SCAN": 0.07, "PBEsol": 0.06}, "parts_of_PBEsol's_shift_eV": {"initial_state": 0.02, "final_state": 0.04}}, {"atom": "In43", "place": "8.1 Å into the In₀.₅Ga₀.₅As from interface 2", "bonds_angstrom": {"As54": 2.621, "As51": 2.621, "As36": 2.622, "As37": 2.622}, "iao_charge": 0.24, "In 3d shift, eV": {"HSE06": -0.01, "r²SCAN": -0.01, "PBEsol": -0.01}, "parts_of_PBEsol's_shift_eV": {"initial_state": -0.01, "final_state": 0.0}}], "agreement_of_the_functionals_on_those_shifts": {"margin": 0.1, "all methods": {"on_each_atom's_sign": {"agree": 1, "disagree": 0, "too_close_to_tell": 3}, "on_each_pair's_order": {"agree": 2, "disagree": 0, "too_close_to_tell": 4}}, "r²SCAN against HSE06": {"on_each_atom's_sign": {"agree": 1, "disagree": 0, "too_close_to_tell": 3}, "on_each_pair's_order": {"agree": 2, "disagree": 0, "too_close_to_tell": 4}, "mean_difference": 0.0, "mean_absolute_difference_as_percent_of_the_mean_size": null, "mean_absolute_difference_in_changes_between_atoms_as_percent_of_their_mean_size": null}, "PBEsol against HSE06": {"on_each_atom's_sign": {"agree": 1, "disagree": 0, "too_close_to_tell": 3}, "on_each_pair's_order": {"agree": 2, "disagree": 0, "too_close_to_tell": 4}, "mean_difference": -0.01, "mean_absolute_difference_as_percent_of_the_mean_size": null, "mean_absolute_difference_in_changes_between_atoms_as_percent_of_their_mean_size": null}}, "PBEsol's initial-state shifts of all the In atoms, with no hole": [{"layer": "In₀.₅Ga₀.₅As", "bonded_to": "four As", "atoms": 24, "mean_eV": 0.0, "range_eV": [-0.01, 0.01]}, {"layer": "InP", "bonded_to": "two As and two P", "atoms": 16, "mean_eV": 0.04, "range_eV": [0.02, 0.05]}, {"layer": "InP", "bonded_to": "four P", "atoms": 32, "mean_eV": 0.05, "range_eV": [0.03, 0.07]}], "median minutes for one hole on 32 CPUs, with each functional starting from the last one's orbitals": {"PBEsol": 7.3, "r²SCAN": 10.0, "HSE06": 38.1}, "run_times": ["single points of the ground state in VASP, in PBEsol, then r²SCAN, then HSE06 (192 atoms): 2,916 s on 32 vCPUs (Intel Xeon).", "single points with a core hole in VASP, in PBEsol, then r²SCAN, then HSE06, 4 runs (192 atoms): 2,054 to 4,447 s each on 32 vCPUs (AMD EPYC)."]}